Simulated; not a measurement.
{"formula": "Li3Fe(CO3)(PO4)", "space_group": "P2_1/m", "property": "band gap", "method": {"name": "HSE06, without phonons or spin–orbit coupling", "program": "dft", "known_error": "In our tests on 44 magnetic insulators of 3d metals, HSE06 missed the measured gap, mostly an edge of absorption, by 0.7 eV on average, and was usually too wide."}, "notes": ["Whether the gap is direct is judged in the zone of the magnetic cell, which is twice as large as the crystal's primitive cell and folds its bands.", "Excitations within a partly filled d shell can absorb light far below this gap.", "The remaining notes are on the crystal's structure and ground state.", "r²SCAN+U can choose the wrong magnetic order, or give one to a crystal that really has none."], "values": {"band_gap_eV": 4.22, "gap_type": "direct", "least_direct_gap_eV": 4.22, "sizes_of_the_largest_moments_within_atomic_spheres_μB": {"Fe": 3.42}}, "structure": {"cell": {"a": 4.96, "b": 6.341, "c": 8.498, "beta": 97.09}, "sites": [["Li", "2e", 0.1964, 0.25, 0.1035], ["Li", "4f", 0.2715, 0.5146, 0.7277], ["Fe", "2e", 0.7872, 0.25, 0.6697], ["C", "2e", 0.6623, 0.25, 0.9629], ["P", "2e", 0.2677, 0.25, 0.4086], ["O", "2e", 0.1683, 0.25, 0.5707], ["O", "2e", 0.4795, 0.25, 0.8396], ["O", "2e", 0.5821, 0.25, 0.4285], ["O", "2e", 0.592, 0.25, 0.1036], ["O", "2e", 0.9115, 0.25, 0.9388], ["O", "4f", 0.1574, 0.0616, 0.3036]], "relaxed_in": "r²SCAN+U (U = 2.5 eV on Fe)", "starting_structure": "a calculated one from the Materials Project"}, "ground_state": {"method": "r²SCAN+U", "program": "dft", "energy_above_hull_meV_per_atom": 51, "band_gap_eV": 3.52, "magnetic_order": "antiferromagnetic"}, "run_times": {"this_property": ["HSE06 single point with band energies (52 atoms, 12 k-points, bands at 6 k-points, spin-polarised): 2.0 min on 16 vCPUs (Intel Xeon)."]}}